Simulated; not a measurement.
{"series": "On fluorinated monoclinic ZrO₂(-111), with 18.0 F per nm², one Zr atom takes one CF₃COO after another", "what_changes": "their number", "about": "These values are gathered from the members' own records, and the series may have further members that aren't given here. A pair of members is compared in the methods that have both. The methods disagree on it if two put it in opposite orders, each by more than any stated margin, and it's otherwise too close to tell if one is within that margin. Signs are counted likewise. A percentage is null where the mean size is within the margin. Agreement between methods doesn't show that they're right.", "quantities": [{"quantity": "the energy to take up the last ligand from its acid, in eV", "methods_and_checks": ["A model of a step in thermal atomic layer etching. Materials and reagents are varied systematically, so this pair needn't be a known or workable etch. Each value is the energy of its equation's right side less the left, so a large positive one is a very unfavourable step. What isn't in square brackets is a gas. Each gas is the one written molecule, though some would condense or form dimers, as those of Al and Ga do strongly. Plane-wave PAW DFT, with no zero-point terms. Learned potentials proposed the structures, r²SCAN+rVV10 converged them, and any other method is a single point on those. RPBE has no dispersion term, so can put a state that dispersion binds, as it does a large adsorbed molecule, far too high. This sort missed our check against the temperatures at which chlorosilanes and TiCl₄ begin to etch fluoride powders, which tests only an order. Over 17 cases, the energy of an atom's whole removal from one flat face in r²SCAN+rVV10 put 28 of 38 like pairs (74%) in the measured order, where the mark was 75% and chance gives 50%. Those cases rest on seven slabs, and no other ligand or sort of surface was tested. With two or more ligands on the atom, one search alone can miss a far lower form. "], "members": [{"member": "1", "note": "[surface] + CF₃COOH → [Zr with 1 CF₃COO] + HF. It starts from a rebuilt surface, 0.85 eV below the prepared one in r²SCAN+rVV10, in which the Zr atom has already come out onto the surface, 6.4 Å from its site, and has 6 F as neighbours. An O and an F have also traded sites 8 Å from that atom, which gives 0.2 eV of that gain. With 1 CF₃COO, 1 of the surface's own O has changed site. That state's energy includes this, on which the methods can differ much. With 1 CF₃COO, the Zr atom has moved 6.7 Å from its place in the rebuilt surface. The whole face can rebuild to a lower form. Its own record lists a doubt.", "r²SCAN+rVV10": -0.4, "HSE06-D3(BJ)": -0.4, "rev-vdW-DF2": -0.14, "RPBE": 1.1, "ωB97M-V": -0.53}, {"member": "2", "note": "[Zr with 1 CF₃COO] + CF₃COOH → [Zr with 2 CF₃COO] + HF. It starts from a rebuilt surface, 0.85 eV below the prepared one in r²SCAN+rVV10, in which the Zr atom has already come out onto the surface, 6.4 Å from its site, and has 6 F as neighbours. An O and an F have also traded sites 8 Å from that atom, which gives 0.2 eV of that gain. With 1 CF₃COO, 1 of the surface's own O has changed site. That state's energy includes this, on which the methods can differ much. With 1 CF₃COO, the Zr atom has moved 6.7 Å from its place in the rebuilt surface. With 2 CF₃COO, 1 of the surface's own O has changed site. That state's energy includes this, on which the methods can differ much. With 2 CF₃COO, the Zr atom has moved 6.0 Å from its place in the rebuilt surface. The whole face can rebuild to a lower form. Its own record lists a doubt.", "r²SCAN+rVV10": -0.19, "HSE06-D3(BJ)": -0.34, "rev-vdW-DF2": -0.1, "RPBE": 0.36, "ωB97M-V": -0.21}, {"member": "3", "note": "[Zr with 2 CF₃COO] + CF₃COOH → [Zr with 3 CF₃COO] + HF. It starts from a rebuilt surface, 0.85 eV below the prepared one in r²SCAN+rVV10, in which the Zr atom has already come out onto the surface, 6.4 Å from its site, and has 6 F as neighbours. An O and an F have also traded sites 8 Å from that atom, which gives 0.2 eV of that gain. With 2 CF₃COO, 1 of the surface's own O has changed site. That state's energy includes this, on which the methods can differ much. With 2 CF₃COO, the Zr atom has moved 6.0 Å from its place in the rebuilt surface. With 3 CF₃COO, 1 of the surface's own O has changed site. That state's energy includes this, on which the methods can differ much. With 3 CF₃COO, the Zr atom has moved 5.8 Å from its place in the rebuilt surface. The whole face can rebuild to a lower form. Its own record lists a doubt.", "r²SCAN+rVV10": -0.33, "HSE06-D3(BJ)": -0.08, "rev-vdW-DF2": -0.12}, {"member": "4", "note": "[Zr with 3 CF₃COO] + CF₃COOH → [Zr with 4 CF₃COO] + HF. It starts from a rebuilt surface, 0.85 eV below the prepared one in r²SCAN+rVV10, in which the Zr atom has already come out onto the surface, 6.4 Å from its site, and has 6 F as neighbours. An O and an F have also traded sites 8 Å from that atom, which gives 0.2 eV of that gain. With 3 CF₃COO, 1 of the surface's own O has changed site. That state's energy includes this, on which the methods can differ much. With 3 CF₃COO, the Zr atom has moved 5.8 Å from its place in the rebuilt surface. With 4 CF₃COO, 1 of the surface's own O has changed site. That state's energy includes this, on which the methods can differ much. With 4 CF₃COO, the Zr atom has moved 5.7 Å from its place in the rebuilt surface. The whole face can rebuild to a lower form. Its own record lists a doubt.", "r²SCAN+rVV10": -0.51, "rev-vdW-DF2": -0.29, "ωB97M-V": -0.59}]}, {"quantity": "the energy for the atom to leave with its ligands, in eV", "methods_and_checks": ["A model of a step in thermal atomic layer etching. Materials and reagents are varied systematically, so this pair needn't be a known or workable etch. Each value is the energy of its equation's right side less the left, so a large positive one is a very unfavourable step. What isn't in square brackets is a gas. Each gas is the one written molecule, though some would condense or form dimers, as those of Al and Ga do strongly. Plane-wave PAW DFT, with no zero-point terms. Learned potentials proposed the structures, r²SCAN+rVV10 converged them, and any other method is a single point on those. RPBE has no dispersion term, so can put a state that dispersion binds, as it does a large adsorbed molecule, far too high. This sort missed our check against the temperatures at which chlorosilanes and TiCl₄ begin to etch fluoride powders, which tests only an order. Over 17 cases, the energy of an atom's whole removal from one flat face in r²SCAN+rVV10 put 28 of 38 like pairs (74%) in the measured order, where the mark was 75% and chance gives 50%. Those cases rest on seven slabs, and no other ligand or sort of surface was tested. With two or more ligands on the atom, one search alone can miss a far lower form. "], "members": [{"member": "1", "note": "[Zr with 1 CF₃COO] → [vacancy] + ZrF₃(CF₃COO). It starts from a rebuilt surface, 0.85 eV below the prepared one in r²SCAN+rVV10, in which the Zr atom has already come out onto the surface, 6.4 Å from its site, and has 6 F as neighbours. An O and an F have also traded sites 8 Å from that atom, which gives 0.2 eV of that gain. With 1 CF₃COO, 1 of the surface's own O has changed site. That state's energy includes this, on which the methods can differ much. With 1 CF₃COO, the Zr atom has moved 6.7 Å from its place in the rebuilt surface. The whole face can rebuild to a lower form. Its own record lists a doubt.", "r²SCAN+rVV10": 3.32, "HSE06-D3(BJ)": 3.14, "rev-vdW-DF2": 2.56, "RPBE": 0.25, "ωB97M-V": 3.49}, {"member": "2", "note": "[Zr with 2 CF₃COO] → [vacancy] + ZrF₂(CF₃COO)₂. It starts from a rebuilt surface, 0.85 eV below the prepared one in r²SCAN+rVV10, in which the Zr atom has already come out onto the surface, 6.4 Å from its site, and has 6 F as neighbours. An O and an F have also traded sites 8 Å from that atom, which gives 0.2 eV of that gain. With 2 CF₃COO, 1 of the surface's own O has changed site. That state's energy includes this, on which the methods can differ much. With 2 CF₃COO, the Zr atom has moved 6.0 Å from its place in the rebuilt surface. The whole face can rebuild to a lower form. Its own record lists a doubt.", "r²SCAN+rVV10": 3.68, "HSE06-D3(BJ)": 3.69, "rev-vdW-DF2": 2.9, "RPBE": 0.34, "ωB97M-V": 3.85}, {"member": "3", "note": "[Zr with 3 CF₃COO] → [vacancy] + ZrF(CF₃COO)₃. It starts from a rebuilt surface, 0.85 eV below the prepared one in r²SCAN+rVV10, in which the Zr atom has already come out onto the surface, 6.4 Å from its site, and has 6 F as neighbours. An O and an F have also traded sites 8 Å from that atom, which gives 0.2 eV of that gain. With 3 CF₃COO, 1 of the surface's own O has changed site. That state's energy includes this, on which the methods can differ much. With 3 CF₃COO, the Zr atom has moved 5.8 Å from its place in the rebuilt surface. The whole face can rebuild to a lower form. Its own record lists a doubt.", "r²SCAN+rVV10": 4.12, "HSE06-D3(BJ)": 3.92, "rev-vdW-DF2": 3.2, "RPBE": -0.05, "ωB97M-V": 4.36}, {"member": "4", "note": "[Zr with 4 CF₃COO] → [vacancy] + Zr(CF₃COO)₄. It starts from a rebuilt surface, 0.85 eV below the prepared one in r²SCAN+rVV10, in which the Zr atom has already come out onto the surface, 6.4 Å from its site, and has 6 F as neighbours. An O and an F have also traded sites 8 Å from that atom, which gives 0.2 eV of that gain. With 4 CF₃COO, 1 of the surface's own O has changed site. That state's energy includes this, on which the methods can differ much. With 4 CF₃COO, the Zr atom has moved 5.7 Å from its place in the rebuilt surface. The whole face can rebuild to a lower form. Its own record lists a doubt.", "r²SCAN+rVV10": 4.84, "HSE06-D3(BJ)": 4.56, "rev-vdW-DF2": 3.77, "ωB97M-V": 5.15}]}, {"quantity": "the energy of the whole removal from this site, in eV", "methods_and_checks": ["A model of a step in thermal atomic layer etching. Materials and reagents are varied systematically, so this pair needn't be a known or workable etch. Each value is the energy of its equation's right side less the left, so a large positive one is a very unfavourable step. What isn't in square brackets is a gas. Each gas is the one written molecule, though some would condense or form dimers, as those of Al and Ga do strongly. Plane-wave PAW DFT, with no zero-point terms. Learned potentials proposed the structures, r²SCAN+rVV10 converged them, and any other method is a single point on those. RPBE has no dispersion term, so can put a state that dispersion binds, as it does a large adsorbed molecule, far too high. This sort missed our check against the temperatures at which chlorosilanes and TiCl₄ begin to etch fluoride powders, which tests only an order. Over 17 cases, the energy of an atom's whole removal from one flat face in r²SCAN+rVV10 put 28 of 38 like pairs (74%) in the measured order, where the mark was 75% and chance gives 50%. Those cases rest on seven slabs, and no other ligand or sort of surface was tested. With two or more ligands on the atom, one search alone can miss a far lower form. "], "members": [{"member": "1", "note": "[surface] + CF₃COOH → [vacancy] + ZrF₃(CF₃COO) + HF. It starts from a rebuilt surface, 0.85 eV below the prepared one in r²SCAN+rVV10, in which the Zr atom has already come out onto the surface, 6.4 Å from its site, and has 6 F as neighbours. An O and an F have also traded sites 8 Å from that atom, which gives 0.2 eV of that gain. The whole face can rebuild to a lower form. Its own record lists a doubt.", "r²SCAN+rVV10": 2.92, "HSE06-D3(BJ)": 2.74, "rev-vdW-DF2": 2.42, "RPBE": 1.36, "ωB97M-V": 2.97}, {"member": "2", "note": "[surface] + 2 CF₃COOH → [vacancy] + ZrF₂(CF₃COO)₂ + 2 HF. It starts from a rebuilt surface, 0.85 eV below the prepared one in r²SCAN+rVV10, in which the Zr atom has already come out onto the surface, 6.4 Å from its site, and has 6 F as neighbours. An O and an F have also traded sites 8 Å from that atom, which gives 0.2 eV of that gain. The whole face can rebuild to a lower form. Its own record lists a doubt.", "r²SCAN+rVV10": 3.09, "HSE06-D3(BJ)": 2.95, "rev-vdW-DF2": 2.66, "RPBE": 1.8, "ωB97M-V": 3.11}, {"member": "3", "note": "[surface] + 3 CF₃COOH → [vacancy] + ZrF(CF₃COO)₃ + 3 HF. It starts from a rebuilt surface, 0.85 eV below the prepared one in r²SCAN+rVV10, in which the Zr atom has already come out onto the surface, 6.4 Å from its site, and has 6 F as neighbours. An O and an F have also traded sites 8 Å from that atom, which gives 0.2 eV of that gain. The whole face can rebuild to a lower form. Its own record lists a doubt.", "r²SCAN+rVV10": 3.2, "HSE06-D3(BJ)": 3.11, "rev-vdW-DF2": 2.84, "RPBE": 2.22, "ωB97M-V": 3.23}, {"member": "4", "note": "[surface] + 4 CF₃COOH → [vacancy] + Zr(CF₃COO)₄ + 4 HF. It starts from a rebuilt surface, 0.85 eV below the prepared one in r²SCAN+rVV10, in which the Zr atom has already come out onto the surface, 6.4 Å from its site, and has 6 F as neighbours. An O and an F have also traded sites 8 Å from that atom, which gives 0.2 eV of that gain. The whole face can rebuild to a lower form. Its own record lists a doubt.", "r²SCAN+rVV10": 3.41, "HSE06-D3(BJ)": 3.35, "rev-vdW-DF2": 3.12, "RPBE": 2.74, "ωB97M-V": 3.42}], "agreement": {"margin": 0.03, "all methods but RPBE": {"on_each_member's_sign": {"agree": 4, "disagree": 0}, "on_each_pair's_order": {"agree": 6, "disagree": 0}}, "all methods": {"on_each_member's_sign": {"agree": 4, "disagree": 0}, "on_each_pair's_order": {"agree": 6, "disagree": 0}}, "HSE06-D3(BJ) against r²SCAN+rVV10": {"on_each_member's_sign": {"agree": 4, "disagree": 0}, "on_each_pair's_order": {"agree": 6, "disagree": 0}, "mean_difference": -0.117, "mean_absolute_difference_as_percent_of_the_mean_size": 3.7, "mean_absolute_difference_in_changes_between_members_as_percent_of_their_mean_size": 25.9}, "rev-vdW-DF2 against r²SCAN+rVV10": {"on_each_member's_sign": {"agree": 4, "disagree": 0}, "on_each_pair's_order": {"agree": 6, "disagree": 0}, "mean_difference": -0.395, "mean_absolute_difference_as_percent_of_the_mean_size": 12.5, "mean_absolute_difference_in_changes_between_members_as_percent_of_their_mean_size": 44.3}, "ωB97M-V against r²SCAN+rVV10": {"on_each_member's_sign": {"agree": 4, "disagree": 0}, "on_each_pair's_order": {"agree": 6, "disagree": 0}, "mean_difference": 0.0275, "mean_absolute_difference_as_percent_of_the_mean_size": 0.9, "mean_absolute_difference_in_changes_between_members_as_percent_of_their_mean_size": 8.2}, "RPBE against r²SCAN+rVV10": {"on_each_member's_sign": {"agree": 4, "disagree": 0}, "on_each_pair's_order": {"agree": 6, "disagree": 0}, "mean_difference": -1.12, "mean_absolute_difference_as_percent_of_the_mean_size": 35.7, "mean_absolute_difference_in_changes_between_members_as_percent_of_their_mean_size": 188.6}}}]}